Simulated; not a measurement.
{"formula": "RbPaBr5", "space_group": "C2/c", "property": "band gap", "method": {"name": "HSE06, without phonons or spin–orbit coupling", "program": "dft", "known_error": "We have no test on such magnets, and in our tests on four magnetic dioxides of actinides HSE06 missed the measured gap by 0.3 eV on average."}, "notes": ["Spin–orbit coupling, which is left out, splits a partly filled f shell, and may change this gap markedly.", "Coordinates of k are in the reciprocal axes of the conventional cell.", "The remaining notes are on the crystal's structure and ground state.", "Few compounds of Pa have been made, so a missing competing phase is likelier than usual.", "A partly filled 5f shell has several states in r²SCAN, and a calculation can end in one that is up to 0.1 eV per atom above the lowest, with another gap and another ranking of the magnetic orders.", "r²SCAN puts the filled 5f levels of protactinium too high and the empty ones too low, so the real gap may be much wider than r²SCAN's, as it was by 1.5 to 2 eV in our tests of three dioxides.", "r²SCAN+rVV10 can choose the wrong magnetic order, or give one to a crystal that really has none."], "caution": "The crystal's structure or ground state is in some doubt; see the notes after the results.", "structure": {"cell": {"a": 12.444, "b": 7.704, "c": 11.69, "beta": 114.33}, "sites": [["Rb", "4e", 0, 0.5031, 0.25], ["Pa", "4a", 0, 0, 0], ["Br", "4e", 0, 0.0378, 0.25], ["Br", "8f", 0.1207, 0.3113, 0.04], ["Br", "8f", 0.2042, 0.1827, 0.6203]], "relaxed_in": "r²SCAN+rVV10", "starting_structure": "a calculated one from the Alexandria database"}, "values": {"band_gap_eV": 3.22, "gap_type": "direct", "valence_top_at": "zone-boundary point k = (1, 0, −0.5)", "conduction_bottom_at": "zone-boundary point k = (1, 0, −0.5)", "least_direct_gap_eV": 3.22, "band_gap_with_spin_orbit_eV": null}, "ground_state": {"method": "r²SCAN+rVV10", "program": "dft", "energy_above_hull_meV_per_atom": 59, "band_gap_eV": 1.08, "band_gap_with_spin_orbit_eV": 0.88, "magnetic_order": "antiferromagnetic", "kind_of_order_is_decided_in_this_method": false}, "notes_on_the_results": {"notes": ["The valence bands are as high at the zone-boundary point k = (0.5, 0.5, 0), to within 0.01 eV.", "HSE06 with spin–orbit coupling isn't set up here for magnets. The change that the coupling makes in r²SCAN+rVV10 would leave a gap of 3.02 eV, but what it does to this partly filled shell there needn't hold in HSE06.", "The remaining notes are on the crystal's structure and ground state.", "The crystal's relaxation moved far from the starting structure.", "The ground state's moments on protactinium are the spins alone, without the orbital moments that spin–orbit coupling brings. The real moments on protactinium, and their order, may be quite different, or they may vanish.", "The magnetic order is undecided, since the lowest states are too close to rank with confidence.", "The gap depends on the order: in r²SCAN+rVV10 and on the same k-points, another state, with a net moment of 1.0 μB per formula unit, has a gap that is 0.11 eV narrower."]}, "run_times": {"this_property": ["HSE06 single point with band energies, 2 runs (14 atoms, 15 k-points, spin-polarised): 15 min (bands at 10 k-points) and 19 min (bands at 7 k-points) on 16 vCPUs (Intel Xeon).", "PBEsol+U single point, 2 runs (14 atoms, 9 k-points, spin-polarised): 35 to 72 s each on 4 vCPUs (Intel Xeon).", "PBEsol+U search for the lowest filling of the orbitals (14 atoms, 9 k-points, spin-polarised, light settings): 1.8 min on 4 vCPUs (Intel Xeon).", "Together these used 9.3 vCPU-hours."]}}